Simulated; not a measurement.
{"film": "amorphous In₂O₃", "defect": "one added H", "series": "Added H atoms in amorphous In₂O₃, from site to site", "method": "Plane-wave PAW DFT in our DFT code, at the one k-point (¼, ¼, ¼) and at the film's own fixed lattice. r²SCAN found the structures, with the middle of a smooth cutoff at 330 eV in the searches and then at 540 eV. HSE06, DD-PBE0 and HISS are single points at those structures, at 510 eV. DD-PBE0 has 1/ε∞ = 0.243 of exact exchange, by the film's calculated ε∞, and HISS is a double range-separated hybrid. An even number of electrons was relaxed without spin, and then tested for a lower magnetic state in r²SCAN, but in the hybrids only at saddles with a narrow gap. \"HSE06, relaxed\" is no single point, but has each structure converged again in HSE06. At each charge DFT relaxed starting structures about the site, and for a full shell that stayed there a learned potential proposed more. The lowest form at the site was taken, which needn't be the lowest in the cell. Where hops were searched, it then settled, step by step, into any lower minimum that it reaches with its electrons kept, either over less than 0.2 eV or, if that minimum is no hop away, by a way no higher than its lowest hop. Values are for the settled form unless they say otherwise. H was searched throughout one sphere, of radius 3.5 Å about an O, so its forms lie at different places. At +1 it's a hydroxyl. At −1 it was searched as H⁻ on metal, and separately as a hydroxyl beside two electrons that metals trap within 4.2 Å of the H, and a level takes the lower of those in each method unless it says otherwise. That second search mostly began by drawing two metals together as the O between them made way. It had no learned potential, hops or settling, so how fast its form arises is unknown, and charge 0 wasn't started from it. A formation energy has the Fermi level at the conduction edge, counts O from ½O₂ and H from ½H₂ at rest, and has Kumagai and Oba's correction for a charge's images. A level (q/q′) is the Fermi level at which those charges tie. Levels are counted from the same method's conduction edge in the perfect cell, with its atoms at rest, so a negative one is in the gap and a positive one in the band. That edge is at Γ, from a 2×2×2 mesh. Electrons that spread over more than a quarter of the atoms are the band's, and give no value. Atoms' shares and charges, lengths and harmonic wavenumbers are r²SCAN's. A free energy adds the ideal gas and three modes for each atom that comes or goes, and no other change in the film's vibrations or edges. To see whether the glass itself had relaxed, each full shell's form was undone, with any missing O put back in the best of up to 25 holes. A form one hop away wasn't, and may include such a gain. It's the end of one of the lowest few hops, and others may end lower. In, Ga and Zn count as bonded to O within 2.65, 2.35 and 2.5 Å, and to H within 2.45, 2.2 and 2.25. A bond to O is broken or made if it passes that by 0.15 Å on both sides. Coordinates are in Å from the O, the vacant site, the H or the middle of two H.", "film's_making": "The film is modelled by 7 cubic, periodic and stoichiometric cells of 180 atoms, with no surface and no hydrogen of their own. A learned potential cooled each from a melt, at 30 K/ps from 1,900 to 700 K, at no pressure. Most compositions were cooled more slowly, but those like this one then tend to crystallise. 5 more of this film's cells were dropped for beginning to crystallise. r²SCAN relaxed the cells to zero pressure, though a cube keeps a shear stress of about 1 GPa, and aged them: it put a vacancy (neutral, and +2) or a proton at each O, or a hydride beside each metal atom, relaxed, undid that and relaxed again, and kept any form that was over 0.04 eV lower with no O–O or metal–metal bond. A wider search can still find lower ones. A sputtered or ALD film isn't made so, and its structure may differ.", "known_errors": "At 34 sites r²SCAN's search was repeated with twice the effort and another seed. Of their 60 forms, 49 kept their energy within 0.05 eV. Seven came out lower, by up to 0.4 eV (about 30% of r²SCAN's gap), and four higher, by up to 0.75. Forms in five compositions were relaxed again in cells eight times as large, in r²SCAN at the lower cutoff and with no new search. Some bare vacancies then gave their electrons to the band, and fell by 0.4 to 1.5 eV (30% of r²SCAN's gap or more), so the small cell can hold forms that a film wouldn't. They were all three neutral ones whose filled level lay within 0.3 eV of the conduction edge, three of 13 from there to 0.7, and seven of nine at +1 within 0.6, but none of 13 deeper forms. With electrons kept at the defect, 39 levels moved by 0.05 eV (root mean square; 4% of that gap), and 81 formation energies by 0.06, but 20 others, in which more than five atoms move over 0.5 Å, by 0.18 (15%). At the same structures, 16 r²SCAN levels differed in VASP by 0.04 eV, and 40 formation energies by 0.07 (root mean squares; 3 and 5% of the gap). From each method's conduction edge, 29 levels lay on average 0.57 eV higher in r²SCAN than in the RPA with G₀W₀'s edge, and 0.40 higher in HSE06 (19 and 14% of G₀W₀'s gap). DD-PBE0's and HISS's differed from the RPA's by 2 and 5% of it (root mean squares), though their gaps are 17% wider. Those tests were made before the hydroxyl was searched at −1. With about twice the starts its energy stayed within 0.05 eV at 17 of 24 sites, fell at six, by up to 0.3 eV (about 25% of r²SCAN's gap), and rose at one, by 0.4. A site then also starts from the whole cell's other minima, which lowered about one in eight, by a median of 0.3 eV and up to 1.2. Others may be missed by as much. In cells eight times as large, 20 forms with two electrons trapped beside one H were relaxed again too. Five of the nine whose filled level lay over r²SCAN's conduction edge or within 0.3 eV of it gave them to the band, but none of 11 deeper ones. With their electrons kept, their levels moved by 0.05 eV (root mean square; 3% of r²SCAN's gap). With the hydroxyl, 13 r²SCAN levels differed in VASP by 0.02 eV (2% of the gap), and 11 lay on average 0.57 eV over the RPA's, HSE06's 0.36 over, DD-PBE0's 0.04 under and HISS's 0.06 over (19, 12, 1 and 2% of G₀W₀'s gap). The correction for images puts its whole charge at the H, which by a model of two point charges lowers its level by about 0.02 eV.", "lab_check": "We found no measured thermodynamic level or formation energy of this defect in an amorphous film, so those and their trends with composition are unchecked. r²SCAN and HSE06 make H a shallow donor in crystalline ZnO, In₂O₃ and β-Ga₂O₃, as H or muonium is observed to be, while DD-PBE0 and HISS put its (+1/−1) level 0.3 eV under β-Ga₂O₃'s conduction edge. In dense amorphous InGaZnO₄ each method makes the lowest H⁺ stabler than the lowest H⁻ up to the conduction edge, in all eight cells, and in HSE06 no neutral atom was stable at any of 58 sites, as measured carriers and muons imply. A hydroxyl beside two trapped electrons, which was searched after that check, is stabler than the cell's lowest H⁺ at the edge in one of them in DD-PBE0 and HISS, and in none in r²SCAN or HSE06. With no bar set, H⁻'s filled level there (at the 50 or so sites where it stood out from the valence band) was on average 27% shallower in HSE06 than a measured state that grows with H but may be OH's, and 3 to 6% deeper in HISS and DD-PBE0. Five of hydrogen's harmonic wavenumbers in crystalline ZnO and In₂O₃ were 5.3% from measured ones in r²SCAN (root mean square, with the stretches' anharmonicity taken out), which just misses our bar of 5%. HSE06's gap of amorphous InGaZnO₄ is 21% under measured ones, and DD-PBE0's and HISS's are 8 to 9% over.", "cell": {"atoms": "In72 O108", "side_Å": 13.59, "film's_density_g/cm³": 6.77}, "site": "cell 7, site 157, an O that was chosen at random, apart from its cell's others", "cell's_gap_eV": {"r²SCAN": 1.05, "HSE06": 2.04, "DD-PBE0": 2.67, "HISS": 3.0, "HSE06, relaxed": 2.14}, "calculated_static_permittivity_in_the_correction": 15.9, "charges": [{"charge": "+1", "starting_structures": "48, of which 9 went to another place or bonding", "hydrogen_is": "a hydroxyl", "hydrogen": [{"nearest_O_Å": 0.966, "next_O_Å": 2.51, "between_those_O_Å": 3.22, "nearest_O's_metals": "In at 2.22 Å (6 O), In at 2.29 Å (5 O), In at 2.44 Å (6 O)", "Bader_charge_e": 0.6}], "from_the_chosen_site_Å": 1.05, "film's_change": {"furthest_move": "In by 1.57 Å", "move_over_0.5_Å": "2 In and 9 O", "bonds_broken": "7 In–O", "bonds_made": "9 In–O"}, "atoms_within_3.5_Å_xyz": "H 0.00 0.00 0.00; O -0.71 0.61 0.25; O 2.07 -0.69 1.24; In -2.10 0.00 1.86; In 0.02 2.81 0.97; In -2.20 1.65 -1.14; O -1.21 -2.92 -0.05; In 2.95 -1.50 -0.42; O -0.73 -0.91 3.14; O -0.97 3.21 -0.77; O -0.17 -1.65 -3.06; O -1.22 2.03 2.57", "H's_wavenumbers_cm⁻¹": [3754, 722, 515], "of_which_the_images'_correction_in_r²SCAN_eV": 0.05}, {"charge": "0", "searched_without": "any start from the hydroxyl beside trapped electrons, which with one electron may be a form too, and the lowest", "starting_structures": "2, of which 2 gave electrons to the conduction band", "no_form": "r²SCAN found none here, and the hybrids weren't tried."}, {"charge": "−1", "searched_as": "H⁻ on metal", "starting_structures": "45, of which 5 went to another place or bonding and 10 gave electrons to the conduction band", "hydrogen_is": "H on metal", "hydrogen": [{"nearest_O_Å": 2.695, "its_metals": "In at 1.85 Å (5 O)", "Bader_charge_e": -0.47}], "from_the_chosen_site_Å": 3.34, "film's_change": {"furthest_move": "In by 0.83 Å", "move_over_0.5_Å": "1 In and 1 O", "bonds_broken": "1 In–O"}, "atoms_within_3.5_Å_xyz": "H 0.00 0.00 0.00; In 0.27 1.45 1.13; O -0.34 -2.24 -1.46; O 1.63 0.04 2.23; In -0.42 -0.58 -2.67; In -0.17 -2.73 0.49; O 1.35 2.52 -0.42; O 2.84 -0.11 -0.95; O -1.46 2.58 0.57; In 2.81 -1.03 0.90; O -0.98 0.94 2.85; O -2.25 0.30 -2.20; O -3.17 -0.44 0.83; O -1.04 -2.22 2.26; O 0.49 1.23 -3.22; O 1.82 -2.80 1.03", "H's_wavenumbers_cm⁻¹": [1366, 592, 541], "highest_filled_Kohn–Sham_level_with_over_8%_on_H,_where_near_or_over_the_valence_edge_eV": {"r²SCAN": -0.98, "HSE06": -1.74, "DD-PBE0": -2.36, "HISS": -2.52, "HSE06, relaxed": -1.8}, "of_which_the_images'_correction_in_r²SCAN_eV": 0.08, "to_add_for_a_free_energy_eV": {"for its H, against 0.05 bar of H₂": {"100 °C": 0.27}}}, {"charge": "−1", "searched_as": "a hydroxyl beside two trapped electrons", "starting_structures": "93, of which 7 went to another place or bonding, 63 gave electrons to the conduction band and 3 trapped their charge elsewhere in the film. The structure given was relaxed from a minimum of another search in this cell", "hydrogen_is": "a hydroxyl", "hydrogen": [{"nearest_O_Å": 0.98, "next_O_Å": 2.04, "between_those_O_Å": 3.0, "nearest_O's_metals": "In at 2.19 Å (6 O), In at 2.48 Å (4 O), In at 2.55 Å (6 O)", "Bader_charge_e": 0.59}], "trapped_electrons": {"of_the_highest_filled_level": "In with 3 O has 21% (and gains 0.72 e), In with 4 O has 12% (and gains 0.35 e)", "closest_of_those_metals": "In–In at 2.89 Å, against 3.51 in the perfect film"}, "from_the_chosen_site_Å": 2.1, "film's_change": {"furthest_move": "O by 3.53 Å", "move_over_0.5_Å": "2 O and 2 In", "bonds_broken": "3 In–O", "bonds_made": "1 In–O"}, "atoms_within_3.5_Å_xyz": "H 0.00 0.00 0.00; O 0.97 0.09 -0.11; O -1.89 -0.16 0.75; O -1.03 0.58 -2.23; In 1.54 1.80 1.13; In 1.33 -2.32 0.35; In 0.84 -0.29 -2.63; O 1.01 -2.08 -1.65; O -0.20 2.86 0.50; O 0.39 -1.99 2.16; In -1.62 1.70 1.81; O 0.27 1.23 2.78; In -1.24 2.47 -1.39", "H's_wavenumbers_cm⁻¹": [3481, 1051, 763], "trapped_electrons'_Kohn–Sham_level_eV": {"r²SCAN": -0.72, "HSE06": -1.33, "DD-PBE0": -1.94, "HISS": -1.94, "HSE06, relaxed": -1.37}, "of_which_the_images'_correction_in_r²SCAN_eV": 0.07, "to_add_for_a_free_energy_eV": {"for its H, against 0.05 bar of H₂": {"100 °C": 0.45}}, "relaxed_at_+1,_in_r²SCAN_at_the_lower_cutoff": {"over_the_form_given_at_+1_eV": 1.94, "film's_furthest_atom_from_its_first_place_Å": 3.99}}], "notes": ["In the second form at −1, the film doesn't go back once the defect is undone, but in r²SCAN stays 1.70 eV over where it began."], "note_on_the_runs": "A run of rough relaxations has up to four, with the time of all and the steps of the longest.", "run_times": ["rough r²SCAN relaxations of a search, in our DFT code, 30 runs (180 to 181 atoms): 52 to 696 s each on 8 vCPUs (AMD EPYC, Intel Xeon).", "relaxations with a learned potential, and not DFT, 2 runs (181 atoms): 4 s each on one shared H100.", "rough r²SCAN relaxations of a search, in our DFT code, 30 runs (180 to 181 atoms): 105 to 4,116 s each on 4 vCPUs (AMD EPYC, AMD EPYC 9755, Intel Xeon).", "r²SCAN relaxation and single point, in our DFT code, 5 runs (180 to 181 atoms): 190 to 441 s each on 8 vCPUs (AMD EPYC, AMD EPYC 9755).", "single points in HSE06, DD-PBE0, HISS, with the search for lower states, in our DFT code, 2 runs (181 atoms): 45 to 88 s each on one H100.", "HSE06 relaxation and single point, in our DFT code, 3 runs (180 to 181 atoms): 21 to 40 s each on one H100.", "r²SCAN force constants by finite differences, in our DFT code, 3 runs (181 atoms): 307 to 695 s each on 8 vCPUs (AMD EPYC, AMD EPYC 9755).", "single points in HSE06, DD-PBE0, HISS, with the search for lower states, in our DFT code, 2 runs (180 to 181 atoms): 46 to 51 s each on one H200.", "HSE06 relaxation and single point, in our DFT code (181 atoms): 22 s on one H200.", "the molecule H₂ in each method, in our DFT code (2 atoms): 69 s on one H200.", "r²SCAN relaxation and single point, in our DFT code (180 atoms): 17 s on one H200.", "single points in r²SCAN, HSE06, DD-PBE0, HISS, with the search for lower states, in our DFT code (180 atoms): 144 s on one H200.", "single points in HSE06, with the search for lower states, in our DFT code (180 atoms): 45 s on one H200."]}